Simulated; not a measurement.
{"material": "A free film of polar orthorhombic (Pca2₁) Hf0.5Zr0.5O2 with (100) faces, 6 layers of cations thick, at its crystal's own lattice, with 1 × (O added as a peroxide) on each face of the cell", "series": ["A free film of polar orthorhombic (Pca2₁) Hf0.5Zr0.5O2 with (100) faces, 6 layers of cations thick, at its crystal's own lattice, with both faces ended alike. What changes is the ending.", "A free film of a compound in the phase polar orthorhombic (Pca2₁) with (100) faces, 6 layers of cations thick, at its crystal's own lattice, with 1 × (O added as a peroxide) on each face of the cell. What changes is the compound.", "A free film of Hf0.5Zr0.5O2 with faces that come from the fluorite cube's {100}, 6 layers of cations thick, at its crystal's own lattice, with 1 × (O added as a peroxide) on each face of the cell. What changes is the phase and its face.", "A free film of polar orthorhombic (Pca2₁) Hf0.5Zr0.5O2 with (100) faces, 6 layers of cations thick, at its crystal's own lattice, with n × (O added as a peroxide) on each face of the cell. What changes is the number n."], "method": "Plane-wave PAW DFT in VASP 6.6.1, with static nuclei and a 600 eV cutoff, on a neutral periodic film of Zr6Hf6O26 with 14 Å of vacuum and a dipole correction. It was cut from the crystal's r²SCAN+rVV10 structure (indexed on a cell of 5.248, 5.039 and 5.061 Å at 90.0°, 90.2° and 90.0°), with a face of 5.039 × 5.061 Å at 90.0°. Hf and Zr fill alternate planes, which cross the film. Energies are on a 2×2 k-mesh that is shifted off Γ. Levels are on a 2×2 one with Γ, which can miss a band's edge, and so are HSE06's energies, as differences from r²SCAN+rVV10's. One-shot HSE06 is HSE06's energy and levels on r²SCAN+rVV10's orbitals, without self-consistency. There is no vibrational energy, substrate or electrode. The learned potential PET-MAD, with an electrostatic term of ours, relaxed 738 arrangements of a face on 1 cut of the crystal, with the inside held, and then 34 whole films. It also relaxed 1 start made from the forms that like films take at another thickness or strain, in a smaller cell or in a like compound, or from its own with Hf and Zr exchanged. With steps from PET-MAD, r²SCAN+rVV10 relaxed 3 structures, and this is the lowest that keeps the phase. The others ended +0.07 and +0.10 eV from it. No larger cell was searched, and no other phase unless this film or a like one fell into it. Every atom was free, with no symmetry. The other functionals' values are single points on that structure and on its crystal's. By our own marks, a film keeps its phase if at most a twentieth of its middle layers' bonds break, as few are new, and as vectors they lie within 0.35 Å of the crystal's on average. A bond that moves by over 1.2 Å counts as broken.", "known_errors": ["We have no measured energy for this sort of ending.", "The crystals' ionisation energies in HSE06, one-shot or self-consistent, against 9 from photoemission on oxides and GaN: 7% off on average (our mark is 10%), and 3 are too large in size; the changes between them are 71% off (mark 50%), and 24 of 27 go the right way. This missed our marks.", "A search with twice the effort, from another seed, found a lower form, by over 0.02 J/m², in 3 of 34 films with an ending or moved ions that keep their phase. The largest gain was 0.09 J/m², or 8% of their mean surface energy.", "The records give the forms so found, but a film with no such start may have missed as much.", "In PBEsol, Quantum ESPRESSO's energies for each area differ from VASP's by 1.1% on average, in 82 of our bare films.", "On average over the 306 of our bare Hf0.5Zr0.5O2 films that had both, one-shot HSE06 differs from self-consistent HSE06 by 0.2% in the energy for each area, +0.05 eV (+0.6%) in the ionisation energy and +0.13 eV (+2.4%) in the gap."], "doubts": ["Some of these results are doubtful; see the notes after them."], "thickness_at_the_crystal's_density_nm": 1.57, "r²SCAN+rVV10_phase": "Of the 42 bonds that its middle has as cut, it has broken 0, and it has made 0 new. As vectors they lie 0.11 Å from the crystal's. The coordination there is 6.6. So it keeps its phase.", "energies": {"about": "The film's energy over that of its crystal and the gases, for the area of its two faces, so it's their mean. The cell takes up 1 O2, as free molecules at 0 K.", "surface_energy_J_per_m2": {"r²SCAN+rVV10": 1.84, "r²SCAN": 1.648, "PBEsol": 1.493, "LDA": 1.573, "one-shot HSE06": 1.611, "HSE06": 1.603, "spread_as_percent_of_the_main_value": 19}, "the_compound's_usual_phase": "monoclinic (P2₁/c)", "the_film's_energy_over_that_phase's_crystal_and_the_gases_meV_per_cation": {"r²SCAN+rVV10": 526.8, "r²SCAN": 491.8, "PBEsol": 451.3, "LDA": 460.6, "one-shot HSE06": 493.6, "HSE06": 491.8}, "its_own_crystal's_part_of_that_meV_per_cation": {"r²SCAN+rVV10": 38.7, "r²SCAN": 54.6, "PBEsol": 55.2, "LDA": 43.3, "one-shot HSE06": 66.1, "HSE06": 66.5}, "coverage": "3.92 × (O added as a peroxide) per nm²", "energy_of_the_change_from_the_bare_film_eV": {"for": "each (O added as a peroxide)", "r²SCAN+rVV10": -0.054, "r²SCAN": 0.073, "PBEsol": -0.081, "LDA": -0.396, "one-shot HSE06": 0.254, "HSE06": 0.246, "methods_agree_on_the_sign": "no"}}, "r²SCAN+rVV10_stress": {"about": "The film's stress beyond its crystal's, as the mean of its two faces. It's positive where a face would shrink, and x is along the cell's first axis.", "surface_stress_N_per_m": {"xx": 0.96, "yy": 0.96, "xy": -5.3}}, "r²SCAN+rVV10_polarisation": {"the_crystal's_bound_charge_by_formal_charges": "0.04 e on each face of the cell (3 μC/cm²), positive on the top", "cations'_mean_shift_against_the_anions_along_x_y_and_the_normal_A": {"in_the_crystal": [0.0, -0.288, 0.015], "in_the_film's_middle": [0.008, -0.246, 0.006]}, "about_that_shift": "The film's is the crystal's, plus the mean change in each middle cation's offset from the centre of the 8 anions that are its nearest in the unstrained crystal.", "that_shift_in_the_middle_along_the_crystal's_as_percent_of_it": 85}, "levels_eV": {"the_top's_vacuum_over_the_bottom's": {"r²SCAN+rVV10": -0.18, "r²SCAN": -0.18, "PBEsol": -0.17, "LDA": -0.17, "HSE06": -0.19}, "about_the_edges": "Against the vacuum beside each face. The film's own edges are its last filled and first empty levels, wherever in the film they lie. The crystal's edges are those of the bulk, placed by the mean potential at the middle layers' cations, so they leave out surface states and confinement.", "the_film's_own_edges": {"r²SCAN+rVV10": {"top": {"ionisation_energy": 7.12, "electron_affinity": 3.13}, "bottom": {"ionisation_energy": 7.31, "electron_affinity": 3.32}, "gap": 3.99}, "one-shot HSE06": {"top": {"ionisation_energy": 8.02, "electron_affinity": 2.65}, "bottom": {"ionisation_energy": 8.2, "electron_affinity": 2.83}, "gap": 5.37}, "HSE06": {"top": {"ionisation_energy": 8.01, "electron_affinity": 2.75}, "bottom": {"ionisation_energy": 8.2, "electron_affinity": 2.94}, "gap": 5.26}}, "the_crystal's_edges": {"r²SCAN+rVV10": {"top": {"ionisation_energy": 7.64, "electron_affinity": 3.16}, "bottom": {"ionisation_energy": 7.83, "electron_affinity": 3.34}, "gap": 4.49}, "one-shot HSE06": {"top": {"ionisation_energy": 8.39, "electron_affinity": 2.69}, "bottom": {"ionisation_energy": 8.58, "electron_affinity": 2.87}, "gap": 5.71}, "HSE06": {"top": {"ionisation_energy": 8.41, "electron_affinity": 2.79}, "bottom": {"ionisation_energy": 8.6, "electron_affinity": 2.98}, "gap": 5.62}}, "change_in_the_crystal's_ionisation_energy_from_the_bare_film_as_the_faces'_mean": {"r²SCAN+rVV10": -0.14, "one-shot HSE06": -0.15, "HSE06": -0.13, "methods_agree_on_the_sign": "yes"}, "a_triplet's_energy_over_this_state_in_r²SCAN+rVV10": "about 3.9. "}, "r²SCAN+rVV10_structure": {"about": "Coordinations are Hoppe's effective ones, with their weighted bond lengths. An anion's charge is Bader's, with its hydrogens'. A face's anions are those down to 1.2 Å under its outer layer of cations.", "space_group_within_0.05_A": "P1", "its_cut_leaves_two_like_faces": true, "the_crystal": {"coordination": 6.8, "bond_A": 2.139, "bader_charge_e": 2.67, "anions": ["4 O on 3 cations at 2.11 Å, -1.33 e", "4 O on 4 cations at 2.18 Å, -1.34 e"]}, "layers_of_cations_from_the_top": {"coordination": [6.0, 6.3, 6.5, 6.6, 6.3, 5.8], "bond_A": [2.105, 2.122, 2.129, 2.13, 2.124, 2.1], "bader_charge_e": [2.61, 2.67, 2.67, 2.67, 2.67, 2.62]}, "spacings_between_them_A": [2.626, 2.643, 2.636, 2.643, 2.639], "their_changes_from_the_crystal's_percent": [0.1, 0.7, 0.5, 0.7, 0.6], "each_face's_anions_and_any_foreign_ones_inside": {"top": ["1 O on 2 cations at 2.01 Å, -1.24 e", "1 O on 3 cations at 2.10 Å, -1.31 e", "1 O on 4 cations at 2.23 Å, -1.34 e", "2 O of a peroxide on 2 cations at 2.20 Å, -0.68 e"], "bottom": ["1 O on 2 cations at 2.01 Å, -1.24 e", "1 O on 3 cations at 2.09 Å, -1.30 e", "1 O on 4 cations at 2.22 Å, -1.34 e", "2 O of a peroxide on 2 cations at 2.20 Å, -0.69 e"]}, "cell_A": [[5.039, 0.0, 0.0], [0.0, 5.061, 0.0], [0.0, 0.0, 29.4]], "fractional_positions": {"O": "0.6048 0.0609 0.7624; 0.3932 0.8515 0.7607; 0.0035 0.4772 0.7518; 0.9790 0.0226 0.6940; 0.4770 0.4618 0.6887; 0.4908 0.9676 0.6727; 0.9477 0.5471 0.6608; 0.0596 0.0709 0.6074; 0.5295 0.4792 0.5966; 0.5348 0.9838 0.5844; 0.0621 0.5745 0.5699; 0.9418 0.0827 0.5188; 0.4677 0.4846 0.5055; 0.4674 0.9883 0.4952; 0.9365 0.5817 0.4798; 0.0579 0.0835 0.4289; 0.5344 0.4869 0.4162; 0.5303 0.9903 0.4044; 0.0656 0.5788 0.3910; 0.9467 0.0693 0.3386; 0.4907 0.4786 0.3280; 0.4707 0.9800 0.3120; 0.9743 0.5433 0.3042; 0.9892 0.0011 0.2474; 0.3903 0.3631 0.2399; 0.6016 0.5719 0.2376", "Hf": "0.2622 0.2111 0.7273; 0.7361 0.2219 0.6389; 0.2685 0.2312 0.5500; 0.7346 0.2351 0.4604; 0.2628 0.2394 0.3697; 0.7400 0.2452 0.2803", "Zr": "0.7495 0.7235 0.7209; 0.2573 0.7320 0.6307; 0.7384 0.7336 0.5397; 0.2648 0.7362 0.4501; 0.7399 0.7358 0.3610; 0.2518 0.7373 0.2708"}}, "notes_on_the_results": {"doubts": ["The bare film that its change counts from is only metastable, 0.04 J/m² over one that has left the phase, in r²SCAN+rVV10."]}, "run_times": ["a crystal's r²SCAN+rVV10 relaxation in VASP, with steps from PET-MAD, 2 runs (12 atoms): 255 to 281 s each on 16 vCPUs (AMD EPYC, Intel Xeon).", "a search of the faces with the learned potential PET-MAD, 5 runs (36 to 38 atoms): 199 to 308 s each on 16 vCPUs (AMD EPYC, Intel Xeon).", "a film's r²SCAN+rVV10 relaxation in VASP, with steps from PET-MAD, 5 runs (36 to 38 atoms): 450 to 779 s each on 16 vCPUs (AMD EPYC).", "relaxations with the learned potential PET-MAD, 4 runs (36 to 38 atoms): 28 to 48 s each on 8 vCPUs (Intel Xeon).", "a film's single points in VASP, in r²SCAN+rVV10, r²SCAN, PBEsol and the LDA, with Bader's charges by critic2, 2 runs (36 to 38 atoms): 488 to 600 s each on 16 vCPUs (AMD EPYC).", "a film's r²SCAN+rVV10 single point in VASP, as a triplet (38 atoms): 1,375 s on 16 vCPUs (AMD EPYC).", "a film's one-shot HSE06 single point in VASP, after one in r²SCAN+rVV10, 2 runs (36 to 38 atoms): 352 to 509 s each on 16 vCPUs (AMD EPYC).", "a film's HSE06 single point in VASP, after one in r²SCAN+rVV10, 2 runs (36 to 38 atoms): 1,780 to 1,968 s each on 32 vCPUs (AMD EPYC, Intel Xeon).", "a crystal's single points in VASP, in r²SCAN+rVV10, r²SCAN, PBEsol and the LDA, with Bader's charges by critic2 (12 atoms): 170 s on 8 vCPUs (AMD EPYC).", "a crystal's one-shot HSE06 single point in VASP, after one in r²SCAN+rVV10, 3 runs (12 atoms): 130 to 210 s each on 8 vCPUs (AMD EPYC).", "a crystal's HSE06 single point in VASP, after one in r²SCAN+rVV10 (12 atoms): 836 s on 16 vCPUs (AMD EPYC).", "a crystal's single points in VASP, in r²SCAN+rVV10, r²SCAN, PBEsol and the LDA, with Bader's charges by critic2, 2 runs (12 atoms): 169 to 322 s each on 16 vCPUs (AMD EPYC).", "a crystal's HSE06 single point in VASP, after one in r²SCAN+rVV10, 2 runs (12 atoms): 929 to 1,161 s each on 32 vCPUs (AMD EPYC).", "a molecule's r²SCAN+rVV10 relaxation in VASP, with steps from PET-MAD, and its single points in the other functionals (2 atoms): 832 s on 16 vCPUs (AMD EPYC)."]}